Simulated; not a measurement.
{"formula": "BaGeB2Se6", "space_group": "P1", "property": "electric field gradients and quadrupole couplings", "method": {"name": "r²SCAN", "program": "dft", "known_error": "In our tests on 74 crystals, 83 quadrupole couplings of various elements lay typically 10% from the measured ones, and within 25% four times in five, though small ones can be far off."}, "notes": ["The gradients are for atoms at rest. Vzz is the tensor's principal value of largest size. A coupling is the size of eQVzz/h, for the isotope's tabulated quadrupole moment Q (Stone, IAEA, INDC(NDS)-0833, 2021). A site's number counts its element's sites in the structure's order.", "The remaining notes are on the crystal's structure and ground state.", "The gap in r²SCAN is typically 20 to 30% too narrow, by our tests."], "caution": "Some of these results are doubtful; see the notes after them.", "values": {"sites": {"Ba": {"Vzz_1e21_V_per_m2": 2.6, "asymmetry": 0.49, "isotope": "137Ba", "quadrupole_coupling_size_MHz": 14.9, "highest_NQR_line_MHz": 7.72}, "Ge": {"Vzz_1e21_V_per_m2": -2.16, "asymmetry": 0.49, "isotope": "73Ge", "quadrupole_coupling_size_MHz": 10.2, "highest_NQR_line_MHz": 1.67}, "B1": {"Vzz_1e21_V_per_m2": -0.38, "asymmetry": 0.5, "Vzz_axis": "at 15° to its shortest bond (to Se)", "isotope": "11B", "quadrupole_coupling_size_MHz": 0.37, "highest_NQR_line_MHz": 0.193}, "B2": {"Vzz_1e21_V_per_m2": 0.34, "asymmetry": 0.65, "Vzz_axis": "at 75° to its shortest bond (to Se)", "isotope": "11B", "quadrupole_coupling_size_MHz": 0.334, "highest_NQR_line_MHz": 0.178}, "Se1": {"Vzz_1e21_V_per_m2": -33.9, "asymmetry": 0.8}, "Se2": {"Vzz_1e21_V_per_m2": -29.8, "asymmetry": 0.8}, "Se3": {"Vzz_1e21_V_per_m2": -32.1, "asymmetry": 0.95}, "Se4": {"Vzz_1e21_V_per_m2": -33.5, "asymmetry": 0.81}, "Se5": {"Vzz_1e21_V_per_m2": 32.6, "asymmetry": 0.99}, "Se6": {"Vzz_1e21_V_per_m2": -28.4, "asymmetry": 0.9}}}, "structure": {"cell": {"a": 6.151, "b": 6.289, "c": 6.422, "alpha": 102.78, "beta": 98.16, "gamma": 100.88}, "sites": [["Ba", "1a", 0, 0, 0], ["Ge", "1a", 0.4555, 0.2016, 0.5928], ["B", "1a", 0.185, 0.6051, 0.4301], ["B", "1a", 0.6118, 0.4665, 0.1904], ["Se", "1a", 0.1144, 0.3165, 0.5376], ["Se", "1a", 0.3106, 0.565, 0.1492], ["Se", "1a", 0.3901, 0.8558, 0.6922], ["Se", "1a", 0.5648, 0.1526, 0.2479], ["Se", "1a", 0.7351, 0.4302, 0.8992], ["Se", "1a", 0.8817, 0.7108, 0.3939]], "relaxed_in": "r²SCAN", "starting_structure": "a guess, made by putting other elements into another crystal's structure, and relaxing or resizing it with learned potentials"}, "ground_state": {"method": "r²SCAN", "program": "dft", "energy_above_hull_meV_per_atom": 0, "magnetic_order": "none"}, "notes_on_the_results": {"notes": ["By Löwdin's projections, B1's p orbital along the axis of Vzz holds 0.81 electrons, and the two across it 0.77 each on average; B2's p orbital along the axis of Vzz holds 0.76 electrons, and the two across it 0.80 each on average. These counts move charge from anions to cations, so they compare only between sites with like neighbours, and to about 0.03 electron. In our tests an imbalance of under 0.2 electron followed the gradient poorly.", "Where the asymmetry is near 1, Vzz's sign and axis say little."]}, "run_times": {"this_property": ["r²SCAN single point with electric field gradients (10 atoms, 180 k-points): 14 s on 16 vCPUs (AMD EPYC).", "r²SCAN single point (10 atoms, 180 k-points): 17 s on 16 vCPUs (AMD EPYC).", "Together these used 8.3 vCPU-minutes."]}}